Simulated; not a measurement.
{"formula": "Li4CeO4", "space_group": "Cmcm", "property": "effective masses", "method": {"name": "r²SCAN without spin–orbit coupling or phonons, as the bare bands' conductivity masses, averaged over each edge's carriers at 300 K", "program": "The DFT code and BoltzTraP2 26.3.1"}, "notes": ["A carrier's mass is the harmonic mean over directions.", "The distance to the next band is the least at one k-point, among the states within 0.1 eV of the edge.", "Values are capped at 50 mₑ. A heavier mass is only rough, and the interpolation's noise can make it far too light.", "Coordinates of k are in the reciprocal axes of the conventional cell.", "The remaining notes are on the crystal's structure and ground state.", "The gap in r²SCAN is typically 20 to 30% too narrow, by our tests."], "caution": "Some of these results are doubtful; see the notes after them.", "values": {"electron_mass_mₑ": 23, "electron_masses_by_direction_mₑ": {"along c": 8.3, "along a": "over 50", "along b": "over 50"}, "electron_density_of_states_mass_mₑ": 27, "effective_density_of_conduction_states_at_300_K_per_cm3": 3.5e+21, "conduction_bottom_at": "Γ", "distance_to_the_next_conduction_band_eV": 0.0, "hole_mass_mₑ": 1.9, "hole_masses_by_direction_mₑ": {"along c": 1.0, "along a": 2.0, "along b": 7.4}, "hole_density_of_states_mass_mₑ": 2.4, "effective_density_of_valence_states_at_300_K_per_cm3": 9.1e+19, "valence_top_at": "zone-boundary point k = (1, 0, 0)", "distance_to_the_next_valence_band_eV": 0.19}, "structure": {"cell": {"a": 8.421, "b": 6.644, "c": 6.884}, "sites": [["Li", "8e", 0.1532, 0, 0], ["Li", "8g", 0.1439, 0.2408, 0.25], ["Ce", "4c", 0, 0.6289, 0.25], ["O", "8f", 0, 0.2345, 0.0303], ["O", "8g", 0.2388, 0.5003, 0.25]], "relaxed_in": "r²SCAN", "starting_structure": "a calculated one from the Alexandria database"}, "ground_state": {"method": "r²SCAN", "program": "dft", "energy_above_hull_meV_per_atom": 49, "magnetic_order": "none"}, "notes_on_the_results": {"notes": ["Electrons, whose edge lies at Γ: 8.27 mₑ along c, 160 along a and 170 along b, with a harmonic mean of 22.5. Their density-of-states mass, with all bands and valleys, is 26.8 mₑ. At the edge's own wavevector, the next band lies 0.10 eV higher. Among the states within 0.1 eV of the edge, that vertical distance falls to zero.", "HSE06 puts the conduction bottom at zone-boundary point k = (1, 0, 0), so the electrons' masses may differ from these.", "With spin–orbit coupling the conduction bottom is at a point near k = (0.17, 0, 0), so the electrons' masses may differ from these.", "The gap of these bands, 2.14 eV, is well under HSE06's with spin–orbit coupling, 3.62, so their edges may be other states than the real ones, or have other shapes.", "The conduction band may be cerium's 4f, which r²SCAN misplaces."], "on_the_method": {"known_error": "We have no test on bands as narrow as its electrons', whose masses depend strongly on the functional, and whose real carriers often hop as small polarons."}}, "run_times": {"this_property": ["r²SCAN single point with band energies, 5 runs (18 atoms, 60 k-points): from 4 s (bands at 60 k-points) to 14 s (bands at 255 k-points) on 16 vCPUs, summing to 55 s.", "r²SCAN single point with band energies (18 atoms, 60 k-points, bands at 1 k-point): 11 s on 4 vCPUs (Intel Xeon).", "BoltzTraP2, band interpolation and Boltzmann transport (18 atoms, 14 bands, 562 irreducible k-points): 7 s on 4 vCPUs (AMD EPYC).", "Together these used 16 vCPU-minutes."]}}